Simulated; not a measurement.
{"formula": "Cs3OCl", "space_group": "Pnma", "property": "spin–orbit splittings at the band edges", "method": {"name": "r²SCAN with spin–orbit coupling", "program": "dft", "known_error": "In our tests on 11 semiconductors with no atom heavier than tellurium, r²SCAN's split-off energies were typically 5% under the measured ones (in Carrier and Wei, arXiv:cond-mat/0403409), while its gaps are usually too narrow, and its spin splittings have had only one test against measurement (Sakano et al., arXiv:1205.3005)."}, "notes": ["The bands, and so the gap, were made self-consistent with spin–orbit coupling, with no atom moved.", "The crystal has an inversion, which with time reversal keeps every level twofold, so no band's spins are split.", "Coordinates of k are in the reciprocal axes of the conventional cell.", "The remaining notes are on the crystal's structure and ground state.", "The gap in r²SCAN+rVV10 is typically 20 to 30% too narrow, by our tests."], "caution": "The crystal's structure or ground state is in some doubt; see the notes after the results.", "values": {"r²SCAN_gap_without_the_coupling_eV": 2.4, "r²SCAN_gap_with_the_coupling_eV": 2.39, "valence_top_at": "near k = (0.33, 0.5, 0.5)", "conduction_bottom_at": "Γ", "valence_spin_splitting_meV": 0, "valence_spin_splitting_coefficient_α_eV_Å": 0, "conduction_spin_splitting_meV": 0, "conduction_spin_splitting_coefficient_α_eV_Å": 0}, "structure": {"cell": {"a": 9.389, "b": 4.379, "c": 16.178}, "sites": [["Cs", "4c", 0.0301, 0.25, 0.1006], ["Cs", "4c", 0.1714, 0.25, 0.5007], ["Cs", "4c", 0.2875, 0.25, 0.7894], ["O", "4c", 0.1639, 0.25, 0.9377], ["Cl", "4c", 0.4237, 0.25, 0.1708]], "relaxed_in": "r²SCAN+rVV10", "starting_structure": "a measured one from the Crystallography Open Database"}, "ground_state": {"method": "r²SCAN+rVV10", "program": "dft", "energy_above_hull_meV_per_atom": 0, "magnetic_order": "none"}, "notes_on_the_results": {"notes": ["Without the coupling, neither edge is a threefold level that lies clear of the other bands, so no split-off energy is given.", "The remaining notes are on the crystal's structure and ground state.", "Learned potentials relaxed some other structures of this formula and put them higher, and DFT didn't calculate them, so one may still be lower."]}, "run_times": {"this_property": ["r²SCAN single point (20 atoms, 16 k-points): 17 s on 4 vCPUs (AMD EPYC).", "r²SCAN single point (20 atoms, 72 k-points): 11 s on 16 vCPUs (AMD EPYC).", "r²SCAN single point with band energies, 2 runs (20 atoms, 16 k-points): 9 s (bands at 15 k-points) and 15 s (bands at 46 k-points) on 16 vCPUs (AMD EPYC).", "r²SCAN+SOC single point with band energies (20 atoms, 16 k-points, with a search for the band edges over many further k-points): 24 s on 16 vCPUs (AMD EPYC).", "Together these used 17 vCPU-minutes."]}}